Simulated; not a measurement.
{"formula": "YH2", "space_group": "Fm-3m", "property": "relaxed structure and ground state", "method": {"name": "SCAN", "program": "VASP 6.6.1", "in_general": "The crystal is relaxed with density functional theory in VASP, a plane-wave PAW code, using SCAN, a meta-GGA functional, with spin. DFT starts from a learned potential's guess (PET-MAD or PET-OMat) where that lies near the starting structure, and from the starting structure too where the guess goes far. A few collinear magnetic orders are tried wherever a moment survives, and the relaxation keeps the starting symmetry unless such an order lowers it. All this is at 0 K, for perfectly ordered crystals, without zero-point energy, spin–orbit coupling, a Hubbard U or long-range dispersion forces. VASP gives the energies, forces and stresses, and our own optimiser moves the atoms and the cell, with the stress corrected for the finite cutoff."}, "values": {"volume_Å3_per_atom": 11.69, "density_g_per_cm3": 4.31, "formation_energy_eV_per_atom": -0.814, "band_gap_eV": 0.0, "magnetic_order": "none"}, "structure": {"cell": {"a": 5.196}, "sites": [["Y", "4a", 0, 0, 0], ["H", "8c", 0.25, 0.25, 0.25]], "relaxed_in": "SCAN", "starting_structure": "a measured one from the Crystallography Open Database", "before_relaxation": {"space_group": "Fm-3m", "cell": {"a": 5.199}, "sites": [["Y", "4a", 0, 0, 0], ["H", "8c", 0.25, 0.25, 0.25]]}}, "measured": ["Measured at an unlisted temperature: a = 5.199 Å (Wyckoff, Crystal Structures, volume 1, 1963; COD 9009050). The relaxed volume is 0.2% smaller."], "notes_on_the_results": {"notes": ["Relaxed YH₂: space group Fm-3m, 3 atoms in the primitive cell, 11.69 Å³ per atom, 4.31 g/cm³", "Neighbours: Y has 8 H at 2.25 Å and 12 Y at 3.67 Å [YH₈ cube]. H has 4 Y at 2.25 Å.", "Formation energy: −0.814 eV per atom, from hcp Y (space group P6_3/mmc, ferromagnetic in SCAN, unlike the real metal) and H₂ molecules.", "Magnetism: no moments. Weak ones appear on a coarse mesh of k-points, but not on the finest.", "Band gap (SCAN): none, so it is a metal. The density of states at the Fermi level, averaged over about 0.1 eV, is 0.21 per eV per atom."]}, "run_times": {"this_calculation": ["The learned potential PET-MAD, first guess at the structure, which DFT may not use (3 atoms): 15 s on 4 vCPUs (Intel Xeon).", "VASP, SCAN single point, 3 runs (3 atoms, light settings): from 22 s (9×9×9 k-mesh) to 35 s (9×9×9 k-mesh, spin-polarised) on 4 vCPUs (AMD EPYC), summing to 81 s.", "The learned potential PET-OMat, finite-difference Hessian to precondition DFT's relaxation, 3 runs (3 atoms): 7 to 9 s each on 4 vCPUs (AMD EPYC), summing to 24 s.", "VASP, SCAN relaxation, 3 runs (3 atoms, spin-polarised, 3 steps): from 2.1 min (8×8×8 k-mesh) to 4.6 min (15×15×15 k-mesh) on 4 vCPUs (AMD EPYC), summing to 9.0 min.", "VASP, SCAN single point with band energies (3 atoms, 11×11×11 k-mesh, bands at 108 k-points): 60 s on 4 vCPUs (AMD EPYC).", "Together these used 48 vCPU-minutes."]}}